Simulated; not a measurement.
{"formula": "NaSr2MnH6", "space_group": "Fm-3m", "property": "effective masses", "method": {"name": "r²SCAN without spin–orbit coupling or phonons, as the bare bands' conductivity masses, averaged over each edge's carriers at 300 K", "program": "The DFT code and BoltzTraP2 26.3.1"}, "notes": ["The distance to the next band is the least at one k-point, among the states within 0.1 eV of the edge.", "Coordinates of k are in the reciprocal axes of the conventional cell.", "The remaining notes are on the crystal's structure and ground state.", "The gap in r²SCAN is typically 20 to 30% too narrow, by our tests."], "caution": "Some of these results are doubtful; see the notes after them.", "values": {"electron_mass_mₑ": 1.9, "electron_density_of_states_mass_mₑ": 4.1, "effective_density_of_conduction_states_at_300_K_per_cm3": 2.1e+20, "conduction_bottom_at": "X", "distance_to_the_next_conduction_band_eV": 0.71, "hole_mass_mₑ": 16, "hole_density_of_states_mass_mₑ": 49, "effective_density_of_valence_states_at_300_K_per_cm3": 8.7e+21, "valence_top_at": "W", "distance_to_the_next_valence_band_eV": 0.0}, "structure": {"cell": {"a": 7.677}, "sites": [["Na", "4a", 0, 0, 0], ["Sr", "8c", 0.25, 0.25, 0.25], ["Mn", "4b", 0.5, 0.5, 0.5], ["H", "24e", 0.2781, 0, 0]], "relaxed_in": "r²SCAN", "starting_structure": "a calculated one from the Open Quantum Materials Database"}, "ground_state": {"method": "r²SCAN", "program": "dft", "energy_above_hull_meV_per_atom": 60, "magnetic_order": "none"}, "notes_on_the_results": {"notes": ["HSE06 puts the conduction bottom near k = (1, 0.2, 0.2), so the electrons' masses may differ from these.", "The gap of these bands, 1.46 eV, is well under HSE06's with spin–orbit coupling, 3.06, but HSE06 can overstate the gaps of such compounds, so either may be the nearer."], "on_the_method": {"known_error": "We have no test on bands as narrow as its holes', whose masses depend strongly on the functional, and whose real carriers often hop as small polarons."}}, "run_times": {"this_property": ["r²SCAN single point with band energies, 5 runs (10 atoms, 5×5×5 k-mesh): from 4 s (bands at 1 k-point) to 14 s (bands at 145 k-points) on 4 vCPUs, summing to 34 s.", "r²SCAN single point with band energies, 2 runs (10 atoms, 5×5×5 k-mesh, bands at 320 k-points): 6 s each on 16 vCPUs (Intel Xeon).", "BoltzTraP2, band interpolation and Boltzmann transport (10 atoms, 4 bands, 318 irreducible k-points): 24 s on 4 vCPUs (AMD EPYC).", "Together these used 7.1 vCPU-minutes."]}}